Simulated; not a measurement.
{"formula": "Sr2PdSb3", "space_group": "Pmm2", "property": "optical response and colour of a metal", "method": {"name": "r²SCAN+rVV10", "program": "dft", "known_error": "In our tests on 21 metals, its reflectance near 633 nm missed the measured one by 4 percentage points in the median, but by 19 to 28 in copper, TiN and AuAl₂, and in an earlier test by 38 in VN."}, "notes": ["The spectrum is that of independent particles, without local fields or spin–orbit coupling. The free electrons' damping isn't calculated, but taken as 0.1 eV. The transitions between bands are smeared by 0.1 eV, and their lifetimes, which would smooth peaks and dips, are left out.", "A reflectance is a flat surface's at normal incidence, and the colour is that of its mirror reflection in daylight. They and ε are means over polarisations. The film is free-standing and has that mean ε, and the sunlight is AM1.5G. The sphere is far smaller than the wavelength, and a value for a range is a mean over photon energy.", "The lowest plasmon is taken as the first energy at which ε₁ rises through zero with an ε₂ under 2, or under 5 if that zero is sharp. The strongest peak of energy loss can lie far higher. Over 8 eV ε₁ often grazes zero, so the plasmon can be many eV wide, and another zero could have counted. Its energy hasn't been tested against measurement."], "values": {"unscreened_plasma_energy_of_free_electrons_eV": 2.94, "least_unscreened_plasma_energy_over_polarisations_eV": 2.81, "polarisation_of_plasmon_and_onset": "none, as they are those of the mean ε", "lowest_plasmon_eV": 12.42, "interband_onset_eV": null, "reflectance_percent": {"450 nm": 45, "550 nm": 46, "633 nm": 46, "650 nm": 45}, "permittivity_at_633_nm": {"ε1": -0.76, "ε2": 19}, "interband_ε2": {"0.5 eV": 18, "0.75 eV": 18, "1 eV": 21, "1.25 eV": 24, "1.5 eV": 23, "2 eV": 19, "3 eV": 8.6, "5 eV": 7.0}, "plasmonic_quality_−ε1/ε2_at_633_nm": 0.04, "colour_CIELAB": {"L*": 74, "a*": 1, "b*": 2, "C*": 2}, "sunlight_absorbed_by_an_opaque_piece_percent": 51, "daylight_through_a_10_nm_film_percent": 33, "width_of_hyperbolic_range_eV": 0.2, "absorption_of_a_small_sphere_in_water_um2_per_um3": {"400 to 700 nm": 14, "700 to 1350 nm": 8.4}, "mean_interband_ε2_from_800_to_2500_nm": 21}, "structure": {"cell": {"a": 4.484, "b": 4.768, "c": 8.426}, "sites": [["Sr", "1a", 0, 0, 0], ["Sr", "1b", 0, 0.5, 0.4864], ["Pd", "1c", 0.5, 0, 0.308], ["Sb", "1c", 0.5, 0, 0.6152], ["Sb", "1d", 0.5, 0.5, 0.1859], ["Sb", "1d", 0.5, 0.5, 0.82]], "relaxed_in": "r²SCAN+rVV10", "starting_structure": "a calculated one from the Alexandria database"}, "ground_state": {"method": "r²SCAN+rVV10", "program": "dft", "energy_above_hull_meV_per_atom": 120, "magnetic_order": "none"}, "notes_on_the_results": {"notes": ["The free electrons' plasma energy is 2.94 eV (3.1 along a, 2.8 along b and 2.9 along c). The mean ε₁ first rises through zero at 0.60 eV, but with an ε₂ of 19 that is too damped to count as a plasmon. The lowest zero that is sharp, or has little loss, is the plasmon at 12.42 eV.", "Up to 8 eV, the mean ε₂ of the transitions between bands has a local peak of 24 at 1.4 eV. It is already over 1 at 0.3 eV, the lowest energy that is looked at, so no onset is given. A clear window, in which it stays under 1 just above the plasmon, is looked for only where the plasmon lies under 5 eV.", "At 633 nm, by axis, ε is 4.8 + 2.0i along a, −2.9 + 21i along b and −4.2 + 34i along c. Depending on the polarisation, it reflects 16% along a, 57% along b and 64% along c, a contrast of 48 points.", "Between 0.5 and 5 eV, a small sphere of it in water absorbs with its most prominent peak at 1.16 eV, where its cross-section for each volume is 13 μm² per μm³ and ε is −2.4 + 3.4i for the polarisation that absorbs most. By 5 eV that cross-section has risen further, to 66. The sphere's plasmon needs ε₁ near −3.5 and a small ε₂.", "From 0.64 eV to 0.84 eV the crystal is hyperbolic: ε₁ is negative for one polarisation and positive for another, and in both larger in size than ε₂. The loss matters least at 0.72 eV, where ε is −17 + 8.6i along a, 23 + 19i along b and 20 + 30i along c. Its lower end is set by the positive ε₁, and just beyond it ε is 15 + 16i along b. Its upper end is set by the positive ε₁, and just beyond it ε is 27 + 27i along b."]}, "run_times": {"this_property": ["r²SCAN+rVV10 single point with independent-particle optics (6 atoms, 336 k-points, 168-point k-mesh for the optics, 107 bands, k·p interpolation between the k-points): 86 s on 4 vCPUs (AMD EPYC)."]}}